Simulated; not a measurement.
{"formula": "CaMg3In7", "space_group": "Cmcm", "property": "Bader charges", "method": {"name": "r²SCAN, with Bader's analysis of the density", "program": "our DFT code", "known_error": "In our tests on over 100 crystals, our DFT code's and VASP's mean charges of an element differed by 0.01 e in the median, and by about 0.3 e at most, in perchlorates, where our DFT code's match a calculation with all the electrons."}, "notes": ["Sites are numbered by element in the order of the structure's list, and are given only where an element's atoms differ by 0.05 e or more.", "A Bader charge is not an oxidation state: in a salt it's usually smaller, and in an alloy it also counts how the atoms share the space.", "Our own script averages the atoms' charges, and gives any maximum of the density on a bond between two like atoms of a non-metal or metalloid to those atoms.", "Electrons between the atoms, as in an electride, count as an atom's unless the density has a maximum there."], "structure": {"cell": {"a": 3.355, "b": 24.052, "c": 13.603}, "sites": [["Ca", "4c", 0, 0.0925, 0.25], ["Mg", "4c", 0, 0.2394, 0.25], ["Mg", "8f", 0, 0.0761, 0.5024], ["In", "4c", 0, 0.3772, 0.25], ["In", "8f", 0, 0.1985, 0.591], ["In", "8f", 0, 0.3281, 0.5968], ["In", "8f", 0, 0.4932, 0.1373]], "relaxed_in": "r²SCAN", "starting_structure": "a calculated one from the Alexandria database"}, "values": {"mean_charges_e": {"Ca": 1.26, "Mg": 1.41, "In": -0.78}, "charges_of_unlike_sites_e": {"In1": -0.08, "In2": -0.5, "In3": -1.05, "In4": -1.15}, "mean_basin_volumes_Å3": {"Ca": 14.9, "Mg": 8.8, "In": 33.3}}, "ground_state": {"method": "r²SCAN", "program": "our DFT code", "energy_above_hull_meV_per_atom": 84, "magnetic_order": "none"}, "run_times": {"this_property": ["Our DFT code, r²SCAN single point with Bader charges (22 atoms, 180 k-points): 46 s on 16 vCPUs (Intel Xeon)."]}}